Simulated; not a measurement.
{"formula": "NiMn(PO4)2", "space_group": "R3", "property": "refractive index and optical absorption", "method": {"name": "r²SCAN+U by independent particles, moved to HSE06's gap, without excitons, local fields, phonons or spin–orbit coupling", "program": "dft", "known_error": "We have no test on magnets, and in our tests on 54 other crystals with direct gaps over 1.2 eV, it missed the refractive index measured below the gap by 3% on average."}, "notes": ["In a magnet one shift for all transitions is crude, and those within an ion's own shell, which colour many such crystals, are missing.", "The onsets share the error of HSE06's gap. In our tests on 44 magnetic insulators of 3d metals, HSE06 missed the measured gap, mostly an edge of absorption, by 0.7 eV on average, and was usually too wide.", "Coordinates of k are in the reciprocal axes of the conventional cell.", "The remaining notes are on the crystal's structure and ground state.", "In our tests on oxides, the gap in r²SCAN with a U missed measured ones by 0.5 eV on average, and was about as often too wide as too narrow.", "r²SCAN+U can choose the wrong magnetic order, or give one to a crystal that really has none."], "caution": "The crystal's structure or ground state is in some doubt; see the notes after the results.", "values": {"refractive_index_at_long_wavelengths": 2.01, "electronic_permittivity": 4.05, "refractive_index_at_589_nm": 2.19, "refractive_index_at_589_nm_by_polarisation": {"across c": 2.18, "along c": 2.21}, "birefringence_at_long_wavelengths": 0.04, "birefringence_at_589_nm": 0.038, "abbe_number": null, "onset_of_direct_absorption_at_1_per_μm_eV": 2.3, "onset_above_band_gap_eV": 0.17, "onset_of_direct_absorption_at_10_per_μm_eV": 2.84, "direct_absorption_at_589_nm_per_μm": 0, "efficiency_of_an_ideal_solar_cell_0.5_μm_thick_by_direct_absorption_percent": 11.9}, "structure": {"cell": {"a": 8.396, "c": 20.152}, "sites": [["Ni", "3a", 0, 0, 0], ["Ni", "3a", 0, 0, 0.1373], ["Ni", "3a", 0, 0, 0.5003], ["Mn", "3a", 0, 0, 0.3574], ["Mn", "3a", 0, 0, 0.6407], ["Mn", "3a", 0, 0, 0.858], ["P", "9b", -0.0032, 0.7103, 0.7477], ["P", "9b", 0.0422, 0.374, 0.9142], ["O", "9b", 0.0122, 0.2102, 0.1842], ["O", "9b", 0.027, 0.1812, 0.9226], ["O", "9b", 0.0186, 0.8401, 0.4228], ["O", "9b", 0.1467, 0.4728, 0.9774], ["O", "9b", 0.1427, 0.6701, 0.479], ["O", "9b", 0.1687, 0.7035, 0.3543], ["O", "9b", 0.1692, 0.6999, 0.7355], ["O", "9b", 0.161, 0.4958, 0.2451]], "relaxed_in": "r²SCAN+U (U = 2.4 eV on Ni and 1.7 eV on Mn)", "starting_structure": "a calculated one from the Materials Project"}, "ground_state": {"method": "r²SCAN+U", "program": "dft", "energy_above_hull_meV_per_atom": 44, "magnetic_order": "ferrimagnetic", "kind_of_order_is_decided_in_this_method": false}, "notes_on_the_results": {"notes": ["Every transition is moved up by 0.90 eV, which makes the least direct gap 2.23 eV, as in HSE06. The band gap in HSE06 is 2.13 eV, and without a phonon or the flip of a spin nothing is absorbed between the two.", "The transition across r²SCAN+U's least direct gap, at a point near k = (0, 0.33, 0.67), is forbidden or nearly so: its Kane energy 2|p|²/m is under 0.01 eV. No transition at that point up to 3.0 eV higher has a mean Kane energy of 1 eV.", "The polarisations' onsets lie close together: their spread, from where one reaches 1 per μm to where all do, is 0.01 eV.", "Up to 9 eV, the mean ε₂, smoothed by 0.1 eV, has peaks of 0.31 at 2.4 eV, 3.0 at 3.0 eV and 3.8 at 4.4 eV.", "The mean index rises by 0.1553 from 656 to 486 nm, for an Abbe number of 7.7, which doesn't count, since the crystal absorbs at or near those wavelengths.", "Sunlight (AM1.5G) offers 11.9 mA/cm² above the band gap of 2.13 eV, of which a film 500 nm thick on a mirror, with no reflection at its front, absorbs 7.1 by direct transitions. With only the radiative loss of a perfect absorber with that gap, a film's efficiency would be 11.9%.", "The remaining notes are on the crystal's structure and ground state.", "The magnetic order is undecided, since the lowest states are too close to rank with confidence.", "The gap depends on the order: in r²SCAN+U and on the same k-points, another state, with opposed spins and no net moment, has a gap that is 0.13 eV narrower."]}, "run_times": {"this_property": ["HSE06 single point with band energies (36 atoms, 16 k-points, bands at 4 k-points, spin-polarised): 2.3 min on 16 vCPUs (AMD EPYC).", "r²SCAN+U single point with independent-particle optics (36 atoms, 128 k-points, 264 bands, k·p interpolation between the k-points, spin-polarised): 2.5 min on 16 vCPUs (AMD EPYC).", "r²SCAN+U single point with independent-particle optics (36 atoms, 128 k-points, 1 k-point for the optics, 75 empty bands, spin-polarised): 2.9 min on 16 vCPUs (AMD EPYC).", "Together these used 2.1 vCPU-hours."]}}